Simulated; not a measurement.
{"formula": "CH10AlFN2O6P2", "space_group": "Cmcm", "property": "effective masses", "method": {"name": "r²SCAN+rVV10 without spin–orbit coupling or phonons, as the bare bands' conductivity masses, averaged over each edge's carriers at 300 K", "program": "The DFT code and BoltzTraP2 26.3.1", "known_error": "We have no test on bands as narrow as its holes', whose masses depend strongly on the functional, and whose real carriers often hop as small polarons, while in our tests the electrons' masses of 12 semiconductors were 8% off HSE06's."}, "notes": ["A carrier's mass is the harmonic mean over directions.", "The distance to the next band is the least at one k-point, among the states within 0.1 eV of the edge.", "Coordinates of k are in the reciprocal axes of the conventional cell.", "The remaining notes are on the crystal's structure and ground state.", "The gap in r²SCAN+rVV10 is typically 20 to 30% too narrow, by our tests."], "structure": {"cell": {"a": 16.613, "b": 7.374, "c": 7}, "sites": [["N", "8g", 0.1782, 0.238, 0.25], ["H", "8f", 0, 0.5167, 0.6261], ["H", "8g", 0.1764, 0.3792, 0.25], ["H", "8g", 0.2373, 0.1919, 0.25], ["H", "16h", 0.1477, 0.1944, 0.1301], ["Al", "4a", 0, 0, 0], ["C", "4c", 0, 0.5726, 0.25], ["P", "8g", 0.0885, 0.7166, 0.25], ["O", "8g", 0.1652, 0.6086, 0.25], ["O", "16h", 0.0807, 0.1639, 0.5701], ["F", "4c", 0, 0.0935, 0.25]], "relaxed_in": "r²SCAN+rVV10", "starting_structure": "a measured one from the Crystallography Open Database"}, "values": {"electron_mass_mₑ": 0.58, "electron_masses_by_direction_mₑ": {"along a": 0.55, "along c": 0.58, "along b": 0.59}, "electron_density_of_states_mass_mₑ": 0.57, "effective_density_of_conduction_states_at_300_K_per_cm3": 1.1e+19, "conduction_bottom_at": "Γ", "distance_to_the_next_conduction_band_eV": 1.74, "hole_mass_mₑ": 11, "hole_masses_by_direction_mₑ": {"along c": 8.3, "along a": 10, "along b": 22}, "hole_density_of_states_mass_mₑ": 13, "effective_density_of_valence_states_at_300_K_per_cm3": 1.2e+21, "valence_top_at": "zone-boundary point k = (1, 0, 0)", "distance_to_the_next_valence_band_eV": 0.0}, "ground_state": {"method": "r²SCAN+rVV10", "program": "dft", "energy_above_hull_meV_per_atom": 0, "magnetic_order": "none"}, "run_times": {"this_property": ["r²SCAN+rVV10 single point with band energies, 5 runs (46 atoms, 24 k-points): from 11 s (bands at 32 k-points) to 42 s (bands at 174 k-points) on 16 vCPUs (AMD EPYC), summing to 2.4 min.", "BoltzTraP2, band interpolation and Boltzmann transport (46 atoms, 7 bands, 287 irreducible k-points): 5 s on 4 vCPUs (Intel Xeon).", "Together these used 39 vCPU-minutes."]}}